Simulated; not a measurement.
{"formula": "MgInMoF6", "space_group": "P-31c", "property": "infrared spectrum", "method": {"name": "r²SCAN+U (U = 2.7 eV on Mo), from the harmonic vibrations at Γ and the Born charges, with those charges from Berry phases, and with the electronic permittivity in HSE06", "program": "dft", "known_error": "In our tests of r²SCAN on 200 measured infrared and Raman lines of 41 crystals, half of the frequencies were within 1.6% and nine in ten within 7%, soft ones worst, but no intensity was compared with a measurement; none of those tests was on a magnet."}, "notes": ["In our tests HSE06's electronic permittivity was 5% below the measured one in MnO, and 7 to 25% below PBEsol+U's in four oxides.", "By symmetry, the optical modes are 3A1g + 8Eg, seen in Raman spectra alone; 5A2u + 9Eu, seen in infrared spectra alone; and 4A1u + 5A2g, seen in neither.", "Only a few kinds of bond are examined in naming a mode's motion, so it may also stretch others.", "The lines are at their harmonic, transverse frequencies. Stability away from Γ wasn't calculated. Intensities are areas, averaged over directions and for a mole of the formula as it's written. A relative one has the largest as 100, and is null where symmetry forbids the line. Brackets give the direction of the field that is absorbed. Only the main shares of the kinetic energy are given.", "The remaining notes are on the crystal's structure and ground state.", "The gap in r²SCAN+U may be too narrow, but a U on Mo or W can also open a gap in a crystal that is really a metal.", "r²SCAN+U can choose the wrong magnetic order, or give one to a crystal that really has none."], "caution": "The crystal's structure or ground state is in some doubt; see the notes after the results.", "structure": {"cell": {"a": 5.454, "c": 11.801}, "sites": [["Mg", "2c", "1/3", "2/3", 0.25], ["In", "2b", 0, 0, 0], ["Mo", "2d", "2/3", "1/3", 0.25], ["F", "12i", 0.0101, 0.3722, 0.1595]], "relaxed_in": "r²SCAN+U (U = 2.7 eV on Mo)", "starting_structure": "a calculated one from the Alexandria database"}, "values": {"infrared_active_lines": 14, "strongest_line_cm-1": 415, "its_intensity_km_per_mol": 894, "total_intensity_km_per_mol": 2507, "highest_polar_longitudinal_frequency_cm-1": 539, "lines": [{"frequency_cm-1": 37, "symmetry": "Eg", "relative_intensity": null, "raman_active": true, "kinetic_energy": "F 50%, Mo 41%"}, {"frequency_cm-1": 46, "symmetry": "Eu (⊥ c)", "relative_intensity": 0, "raman_active": false, "kinetic_energy": "In 100%"}, {"frequency_cm-1": 57, "symmetry": "A2u (∥ c)", "relative_intensity": 13, "raman_active": false, "kinetic_energy": "In 66%, F 20%"}, {"frequency_cm-1": 57, "symmetry": "Eu (⊥ c)", "relative_intensity": 8, "raman_active": false, "kinetic_energy": "In 67%, F 18%"}, {"frequency_cm-1": 65, "symmetry": "A2g", "relative_intensity": null, "raman_active": false, "kinetic_energy": "F 51%, Mo 42%"}, {"frequency_cm-1": 94, "symmetry": "A1u", "relative_intensity": null, "raman_active": false, "kinetic_energy": "In 99%"}, {"frequency_cm-1": 126, "symmetry": "Eu (⊥ c)", "relative_intensity": 0, "raman_active": false, "kinetic_energy": "F 99%"}, {"frequency_cm-1": 129, "symmetry": "Eg", "relative_intensity": null, "raman_active": true, "kinetic_energy": "F 100%"}, {"frequency_cm-1": 133, "symmetry": "A2u (∥ c)", "relative_intensity": 1, "raman_active": false, "kinetic_energy": "F 94%"}, {"frequency_cm-1": 148, "symmetry": "A2g", "relative_intensity": null, "raman_active": false, "kinetic_energy": "F 70%, Mo 27%"}, {"frequency_cm-1": 171, "symmetry": "A2u (∥ c)", "relative_intensity": 1, "raman_active": false, "kinetic_energy": "F 38%, Mg 34%, Mo 27%"}, {"frequency_cm-1": 178, "symmetry": "A2g", "relative_intensity": null, "raman_active": false, "kinetic_energy": "F 55%, Mg 37%"}, {"frequency_cm-1": 181, "symmetry": "A1u", "relative_intensity": null, "raman_active": false, "kinetic_energy": "F 99%"}, {"frequency_cm-1": 187, "symmetry": "A1g", "relative_intensity": null, "raman_active": true, "kinetic_energy": "F 100%"}, {"frequency_cm-1": 200, "symmetry": "Eu (⊥ c)", "relative_intensity": 4, "raman_active": false, "kinetic_energy": "F 91%"}, {"frequency_cm-1": 202, "symmetry": "Eg", "relative_intensity": null, "raman_active": true, "kinetic_energy": "F 90%"}, {"frequency_cm-1": 255, "symmetry": "Eu (⊥ c)", "relative_intensity": 3, "raman_active": false, "kinetic_energy": "F 87%"}, {"frequency_cm-1": 266, "symmetry": "Eg", "relative_intensity": null, "raman_active": true, "kinetic_energy": "F 84%"}, {"frequency_cm-1": 291, "symmetry": "Eu (⊥ c)", "relative_intensity": 3, "raman_active": false, "kinetic_energy": "F 69%, Mg 20%"}, {"frequency_cm-1": 297, "symmetry": "Eg", "relative_intensity": null, "raman_active": true, "kinetic_energy": "F 70%, Mg 19%"}, {"frequency_cm-1": 371, "symmetry": "A2u (∥ c)", "relative_intensity": 6, "raman_active": false, "kinetic_energy": "F 55%, Mg 44%", "motion": "stretches Mg–F"}, {"frequency_cm-1": 375, "symmetry": "A2g", "relative_intensity": null, "raman_active": false, "kinetic_energy": "F 63%, Mg 34%", "motion": "stretches Mg–F"}, {"frequency_cm-1": 384, "symmetry": "A1u", "relative_intensity": null, "raman_active": false, "kinetic_energy": "F 100%", "motion": "stretches Mg–F"}, {"frequency_cm-1": 385, "symmetry": "A1g", "relative_intensity": null, "raman_active": true, "kinetic_energy": "F 100%", "motion": "stretches Mg–F"}, {"frequency_cm-1": 406, "symmetry": "Eu (⊥ c)", "relative_intensity": 66, "raman_active": false, "kinetic_energy": "F 87%", "motion": "stretches Mo–F"}, {"frequency_cm-1": 413, "symmetry": "Eg", "relative_intensity": null, "raman_active": true, "kinetic_energy": "F 77%", "motion": "stretches Mo–F"}, {"frequency_cm-1": 415, "symmetry": "Eu (⊥ c)", "relative_intensity": 100, "raman_active": false, "kinetic_energy": "F 58%, Mg 37%", "motion": "stretches Mg–F"}, {"frequency_cm-1": 416, "symmetry": "Eg", "relative_intensity": null, "raman_active": true, "kinetic_energy": "F 69%, Mg 28%", "motion": "stretches Mg–F and Mo–F"}, {"frequency_cm-1": 436, "symmetry": "Eu (⊥ c)", "relative_intensity": 10, "raman_active": false, "kinetic_energy": "F 57%, Mg 22%, Mo 21%", "motion": "stretches Mo–F"}, {"frequency_cm-1": 446, "symmetry": "Eg", "relative_intensity": null, "raman_active": true, "kinetic_energy": "F 60%, Mg 20%, Mo 19%", "motion": "stretches Mo–F"}, {"frequency_cm-1": 448, "symmetry": "A2u (∥ c)", "relative_intensity": 66, "raman_active": false, "kinetic_energy": "F 60%, Mo 26%", "motion": "stretches Mo–F"}, {"frequency_cm-1": 497, "symmetry": "A1u", "relative_intensity": null, "raman_active": false, "kinetic_energy": "F 100%", "motion": "stretches Mo–F"}, {"frequency_cm-1": 497, "symmetry": "A1g", "relative_intensity": null, "raman_active": true, "kinetic_energy": "F 100%", "motion": "stretches Mo–F"}, {"frequency_cm-1": 536, "symmetry": "A2g", "relative_intensity": null, "raman_active": false, "kinetic_energy": "F 61%, Mo 20%, Mg 19%", "motion": "stretches Mo–F"}]}, "ground_state": {"method": "r²SCAN+U", "program": "dft", "energy_above_hull_meV_per_atom": 72, "magnetic_order": "ferromagnetic", "kind_of_order_is_decided_in_this_method": false}, "notes_on_the_results": {"notes": ["The Born charges, as means over directions and each element's atoms, are 2.08 for Mg, 1.77 for In, 3.21 for Mo and −1.18 for F. A line's dipole needn't follow from the mean Born charges, since their principal values run from 1.46 to 2.39 for In and from −1.92 to −0.56 for F.", "The remaining notes are on the crystal's structure and ground state.", "The lowest calculated mixture of competing phases rests on the fitted energy of Mo, with which that metal's compounds are usually off by 0.1 eV for each of its atoms, and seldom by over 0.3. Alloys and other metal-rich compounds of Mo are left out in r²SCAN+U, and one of them might lower the mixture.", "The magnetic order is undecided, since the lowest states are too close to rank with confidence.", "The gap depends on the order: in r²SCAN+U and on the same k-points, another state, with opposed spins and no net moment, has a gap that is 0.20 eV wider."]}, "run_times": {"this_property": ["r²SCAN+U finite-difference Γ-point phonons with their ground state (18 atoms, 48 k-points, spin-polarised): 1.7 min on 16 vCPUs (Intel Xeon).", "r²SCAN+U single point with Berry-phase polarisation (18 atoms, 50 k-points, spin-polarised): 8 s on 4 vCPUs (AMD EPYC).", "r²SCAN+U single point with Berry-phase polarisation, 9 runs (18 atoms, 50 k-points, spin-polarised): 11 to 17 s each on 16 vCPUs, summing to 2.1 min.", "HSE06 single point (18 atoms, 12 k-points, spin-polarised): 17 s on 16 vCPUs (AMD EPYC).", "HSE06 DFPT permittivity and Born charges with their ground state (18 atoms, 12 k-points, further k-points of its own for the field's response, spin-polarised): 1.7 min on 32 vCPUs (AMD EPYC).", "Together these used 2.0 vCPU-hours."]}}